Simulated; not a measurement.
{"material": "amorphous In₁₃Te₈₇", "family": "infrared chalcogenide glasses", "design": {"base": "Te", "second": "In", "second_percent": 13, "third": null, "third_percent": 0, "fourth": null, "fourth_percent": 0}, "nominal_atomic_percent": {"In": 13.0, "Te": 87.0}, "method": "One cell of this glass. A learned potential (a NEP) made a melt of about 100 atoms at 1400 K. The DFT code then cooled it on r²SCAN+rVV10's own forces, from 1200 to 300 K at 14 K/ps under 0.3 GPa, at Γ, with large-core PAW datasets, a cutoff of 300 eV, a smearing of 0.15 eV, steps of 12 fs and a loose convergence of the electrons. It then relaxed the atoms and the volume at 0 K, with its usual datasets. One cell's values scatter about the glass's. The load was chosen to bring six trial glasses near their measured densities when a learned potential cooled them. So fast a quench leaves more disorder than a real glass has, and the composition may really crystallise or unmix. The DFT code calculated the cells in r²SCAN+rVV10 at Γ, without spin. A cell counts as relaxed if no force is over 0.15 eV/Å. A learned potential proposes how the ions follow a strain or a field, and directions in which it slides are pinned. That can leave one cell's modulus a fifth too high. The moduli are Voigt's averages, an upper bound. Neighbours are counted within 0.4 Å of the sum of their covalent radii but not across four-membered rings, and their means are over the atoms. The mean bond length averages each kind of bond's median. The formation energy is from the elements' crystals, in the same build and at the same cutoff but on their own k-meshes, with no correction. The electrons' responses are plain r²SCAN's. ε∞ and the Born charges are by perturbation theory, on a shifted 2×2×2 mesh. The spectrum is the DFT code's, of independent electrons on a 2×2×2 mesh, with the empty bands raised by HSE06's shift. Tauc's line is fitted where α is 100,000 to 400,000 per cm. The index is at 1550 nm, from that spectrum alone. The index leaves out the defects' absorption, below the Tauc gap or under 0.25 eV in r²SCAN. From that cut up to the foot of the range of Tauc's fit, or to 0.2 eV above the cut if that is higher, ε₂ is capped by a curve of Tauc's form, (1 − cut/E)², which is scaled to meet the spectrum there, so that ε₂ falls to zero with no step. That shape is a choice. The cut, and the share of ε₂ that the cap keeps, are the whole glass's. A nearly gapless cell's index can be a fifth from the others'. In plain r²SCAN this cell's gap is 0.33 eV at Γ, but 0.22 eV on the spectrum's mesh, so a gap at Γ overstates its band gap.", "check_against_measurements": "None of these values has been checked against measurements.", "atoms_in_the_cell": {"In": 14, "Te": 90}, "density_g_per_cm3": 5.734, "youngs_modulus_gpa": null, "mean_coordination": 2.635, "mean_bond_length_angstrom": 2.849, "formation_energy_ev_per_atom": -0.044, "refractive_index": 4.375, "tauc_gap_ev": 0.828, "bulk_modulus_gpa": null, "shear_modulus_gpa": null, "hse06_gap_between_levels_at_gamma_ev": 0.513, "failures": ["It gave no response to a field. Its gap in r²SCAN is under 0.25 eV, at Γ or on a 2×2×2 mesh, which is too narrow for a response to a field."], "structure_relaxed_by_dft": {"cubic_cell_side_angstrom": 15.592, "positions_angstrom": {"In": [[11.473, 8.838, 7.306], [2.835, 4.934, 14.876], [6.586, 1.771, 5.569], [7.222, 8.259, 9.748], [1.971, 11.842, 9.155], [12.044, 12.238, 12.811], [8.846, 10.667, 15.442], [6.277, 6.01, 6.249], [2.394, 4.281, 11.099], [3.392, 14.365, 5.477], [3.371, 8.23, 7.648], [0.386, 7.217, 12.589], [15.28, 8.294, 6.99], [13.283, 2.688, 1.76]], "Te": [[0.481, 7.56, 1.142], [4.056, 12.807, 3.184], [2.023, 0.987, 4.443], [8.924, 5.228, 6.079], [9.819, 7.377, 10.334], [11.372, 13.526, 4.982], [4.168, 10.756, 11.836], [9.802, 2.01, 15.381], [10.962, 7.654, 3.777], [12.422, 4.321, 5.43], [8.922, 7.866, 15.381], [13.982, 12.213, 9.507], [13.137, 0.091, 5.392], [7.886, 10.469, 8.162], [2.067, 12.401, 15.344], [12.448, 7.079, 13.3], [4.579, 2.773, 13.889], [4.616, 3.885, 5.17], [10.883, 4.784, 13.942], [0.08, 3.795, 2.806], [5.272, 8.732, 0.929], [5.588, 15.138, 7.003], [0.084, 15.244, 7.82], [8.277, 1.201, 10.792], [8.776, 14.215, 5.674], [3.5, 2.166, 8.062], [15.544, 3.44, 12.333], [8.414, 2.841, 7.371], [13.297, 12.221, 15.365], [9.21, 11.983, 13.014], [13.138, 9.358, 3.434], [11.937, 1.544, 8.304], [1.788, 4.373, 8.379], [1.557, 0.97, 13.874], [3.149, 13.715, 13.009], [11.834, 5.087, 1.155], [0.707, 15.342, 2.289], [5.661, 4.575, 2.607], [14.45, 5.611, 10.858], [14.879, 3.099, 5.772], [6.383, 9.176, 12.362], [11.454, 1.89, 3.898], [9.908, 13.828, 8.246], [6.974, 12.301, 2.932], [6.881, 5.939, 12.611], [9.096, 4.584, 11.361], [10.416, 10.244, 9.529], [14.835, 13.208, 3.462], [6.746, 4.334, 14.802], [13.113, 6.572, 7.62], [1.823, 7.441, 5.426], [2.106, 0.137, 9.637], [13.625, 10.441, 6.009], [7.933, 14.132, 10.071], [5.511, 8.24, 4.703], [11.422, 13.849, 1.007], [0.87, 13.248, 11.35], [7.495, 8.098, 2.508], [9.977, 11.65, 2.205], [14.576, 6.402, 3.191], [9.335, 9.063, 5.572], [5.083, 14.718, 0.199], [14.553, 2.492, 8.583], [0.55, 11.023, 2.352], [15.538, 9.909, 13.123], [6.124, 11.437, 0.391], [7.655, 1.134, 3.033], [1.246, 12.794, 6.626], [4.74, 12.118, 9.353], [6.501, 15.396, 13.475], [15.1, 14.745, 14.684], [5.283, 1.575, 1.577], [5.086, 10.354, 6.816], [5.224, 6.421, 8.87], [9.521, 3.594, 2.1], [1.229, 9.062, 9.353], [12.827, 0.906, 15.174], [12.36, 14.262, 10.851], [4.658, 2.622, 11.074], [11.591, 8.715, 15.423], [2.696, 9.812, 14.629], [3.421, 6.086, 1.835], [1.998, 2.138, 0.731], [8.944, 14.526, 14.47], [2.697, 10.421, 4.02], [11.745, 3.007, 10.673], [3.173, 6.642, 12.48], [10.65, 0.915, 12.27], [15.584, 5.432, 14.849], [13.258, 10.069, 11.275]]}}, "notes_on_the_results": {"why_null": "Values of youngs_modulus_gpa, bulk_modulus_gpa and shear_modulus_gpa that aren't known to be sound are left out."}, "run_times": ["melt and quench on a learned NEP in LAMMPS, and an anneal on PET-MAD-S 1.6, of which only 4 hot melts are used here, 6 runs (97 to 104 atoms): 841 to 1,400 s each on 4 vCPUs (AMD EPYC).", "r²SCAN+rVV10 dynamics in the DFT code, for one of a quench's four stages, 16 runs (97 to 104 atoms): 155 to 255 s each on one H100.", "r²SCAN+rVV10 relaxation, 4 runs (97 to 104 atoms): 168 to 450 s each on 8 vCPUs (Intel Xeon).", "r²SCAN optical spectrum and HSE06 levels in the DFT code, 4 runs (97 to 104 atoms): 177 to 424 s each on 16 vCPUs (AMD EPYC, Intel Xeon).", "r²SCAN+rVV10 elastic constants in the DFT code, with the ions' moves proposed by the learned potential PET-MAD-S 1.6, 4 runs (97 to 104 atoms): 208 to 640 s each on 16 vCPUs (AMD EPYC, Intel Xeon).", "r²SCAN response to a field in the DFT code, 2 runs (97 to 104 atoms): 25 to 37 s each on one H100.", "r²SCAN+rVV10 force constants in the DFT code, along moves proposed by the learned potential PET-MAD-S 1.6, 2 runs (97 to 104 atoms): 180 to 233 s each on 16 vCPUs (AMD EPYC)."]}